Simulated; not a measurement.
{"formula": "Y4GeSb2As", "space_group": "P2/m", "property": "Mössbauer parameters", "of": {"nucleus": "121Sb"}, "method": {"name": "r²SCAN+rVV10", "program": "dft", "known_error": "In our tests its isomer shifts missed 16 measured ones by 0.5 mm/s on average, and its quadrupole couplings missed 83 measured ones of various elements, three of them Sb's, by 10% in the median."}, "notes": ["The parameters are for atoms at rest. Velocities are for the γ ray of 37.13 keV. The coupling is eQVzz, for the ground level's tabulated quadrupole moment Q of −543 mb (Stone, IAEA, INDC(NDS)-0833, 2021). A site's number counts its element's sites in the structure's order.", "The isomer shift is against InSb, from the density at the nucleus by a straight line that is fitted to the measured shifts of 16 sites. In our tests that line put InSb itself at +0.47 mm/s, and not at zero. How well it ranks similar crystals hasn't been tested.", "Spin–orbit coupling is left out, which can move the gradients at and beside Sb. In our tests it moved some heavy elements' by next to nothing, and Bi's in Bi₂Se₃ by over half.", "Where the asymmetry is near 1, the signs and Vzz's axis say little."], "caution": "Some of these results are doubtful; see the notes after them.", "structure": {"cell": {"a": 7.344, "b": 4.216, "c": 7.405, "beta": 109.18}, "sites": [["Y", "2m", 0.2561, 0, 0.7691], ["Y", "2n", 0.2449, 0.5, 0.2323], ["Ge", "1a", 0, 0, 0], ["Sb", "1f", 0, 0.5, 0.5], ["Sb", "1g", 0.5, 0, 0.5], ["As", "1e", 0.5, 0.5, 0]], "relaxed_in": "r²SCAN+rVV10", "starting_structure": "a calculated one from the Alexandria database"}, "values": {"sites": {"Sb1": {"isomer_shift_mm_per_s": 1.18, "quadrupole_coupling_mm_per_s": -0.74, "Vzz_1e21_V_per_m2": 1.68, "asymmetry": 0.94, "Vzz_axis": "towards a neighbouring Y"}, "Sb2": {"isomer_shift_mm_per_s": 1.12, "quadrupole_coupling_mm_per_s": 0.51, "Vzz_1e21_V_per_m2": -1.16, "asymmetry": 0.87, "Vzz_axis": "at 70° to its shortest bond (to Y)"}}, "mean_isomer_shift_mm_per_s": 1.15}, "ground_state": {"method": "r²SCAN+rVV10", "program": "dft", "energy_above_hull_meV_per_atom": 70, "magnetic_order": "none"}, "notes_on_the_results": {"notes": ["At Sb1, a coarser mesh of k-points changes the quadrupole coupling by 0.04 mm/s.", "At Sb2, a coarser mesh of k-points changes the quadrupole coupling by 0.05 mm/s.", "By Löwdin's projections, Sb1's valence shell holds 1.53 s and 3.93 p electrons, of which the p orbital along the axis of Vzz holds 1.30 electrons, and the two across it 1.32 each on average; Sb2's valence shell holds 1.53 s and 3.90 p electrons, of which the p orbital along the axis of Vzz holds 1.31 electrons, and the two across it 1.29 each on average. These counts move charge from anions to cations, so they compare only between sites with like neighbours, and to about 0.03 electron. In our tests an imbalance of under 0.2 electron followed the gradient poorly. In a few test crystals an s electron was worth about −19 mm/s of shift, and a p electron +1."]}, "run_times": {"this_property": ["r²SCAN+rVV10 single point with electric field gradients, 2 runs (8 atoms): 19 s (864 k-points) and 31 s (1,760 k-points) on 16 vCPUs (AMD EPYC).", "r²SCAN+rVV10 single point (8 atoms, 384 k-points): 19 s on 16 vCPUs (AMD EPYC).", "Together these used 18 vCPU-minutes."]}}